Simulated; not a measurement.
{"formula": "C5H4O4N2", "space_group": "P2_1", "property": "effective masses", "method": {"name": "r²SCAN+rVV10 without spin–orbit coupling or phonons, as the bare bands' conductivity masses, averaged over each edge's carriers at 300 K", "program": "The DFT code and BoltzTraP2 26.3.1"}, "notes": ["A carrier's mass is the harmonic mean over directions.", "The distance to the next band is the least at one k-point, among the states within 0.1 eV of the edge.", "Coordinates of k are in the reciprocal axes of the conventional cell.", "The remaining notes are on the crystal's structure and ground state.", "In a crystal of molecules, the gap in r²SCAN+rVV10 was typically 35 to 45% narrower than by G₀W₀ in our tests."], "structure": {"cell": {"a": 6.27, "b": 4.582, "c": 10.293, "beta": 93.55}, "sites": [["C", "2a", 0.0301, 0, 0.2907], ["C", "2a", 0.0535, 0.2789, 0.6326], ["C", "2a", 0.1366, 0.5965, 0.7918], ["C", "2a", 0.1433, 0.8268, 0.8851], ["C", "2a", 0.2649, 0.2576, 0.6737], ["H", "2a", 0.0308, 0.6496, 0.4413], ["H", "2a", -0.0052, 0.9422, 0.8987], ["H", "2a", 0.1919, 0.081, 0.2945], ["H", "2a", 0.4432, 0.2119, 0.0473], ["O", "2a", 0.2957, 0.1317, 0.0282], ["O", "2a", 0.3192, 0.4471, 0.7704], ["O", "2a", 0.3682, 0.883, 0.5515], ["O", "2a", 0.4035, 0.5585, 0.2996], ["N", "2a", 0.3196, 0.9015, 0.9465], ["N", "2a", 0.4211, 0.0557, 0.6397]], "relaxed_in": "r²SCAN+rVV10", "starting_structure": "a measured one from the Crystallography Open Database"}, "values": {"electron_mass_mₑ": 5.5, "electron_masses_by_direction_mₑ": {"at 2° from a": 3.1, "along b": 5.1, "at 2° from the normal to the ab plane": 29}, "electron_density_of_states_mass_mₑ": 8.7, "effective_density_of_conduction_states_at_300_K_per_cm3": 6.4e+20, "conduction_bottom_at": "near k = (0.5, 0.42, −0.5)", "distance_to_the_next_conduction_band_eV": 0.0, "hole_mass_mₑ": 6.0, "hole_masses_by_direction_mₑ": {"at 4° from [10−1]": 3.0, "along b": 8.9, "at 26° from the normal to the bc plane": 17}, "hole_density_of_states_mass_mₑ": 8.2, "effective_density_of_valence_states_at_300_K_per_cm3": 5.9e+20, "valence_top_at": "zone-boundary point k = (0, 0, 0.5)", "distance_to_the_next_valence_band_eV": 0.03}, "ground_state": {"method": "r²SCAN+rVV10", "program": "dft", "energy_above_hull_meV_per_atom": 588, "magnetic_order": "none"}, "notes_on_the_results": {"notes": ["The remaining notes are on the crystal's structure and ground state.", "Its volume ends 8% smaller than in the measured structure from which it began. The calculation leaves out thermal and zero-point expansion."], "on_the_method": {"known_error": "We have no test on crystals of molecules or on bands as narrow as its electrons' and holes', whose masses depend strongly on the functional, and whose real carriers often hop as small polarons."}}, "run_times": {"this_property": ["r²SCAN+rVV10 single point with band energies, 5 runs (30 atoms, 36 k-points): from 11 s (bands at 56 k-points) to 40 s (bands at 320 k-points) on 16 vCPUs, summing to 2.2 min.", "r²SCAN+rVV10 single point with band energies (30 atoms, 36 k-points, bands at 1 k-point): 12 s on 4 vCPUs (Intel Xeon).", "BoltzTraP2, band interpolation and Boltzmann transport (30 atoms, 4 bands, 459 irreducible k-points): 6 s on 4 vCPUs (AMD EPYC).", "Together these used 36 vCPU-minutes."]}}